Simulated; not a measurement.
{"formula": "Tl2MgRh3F12", "space_group": "R-3m", "property": "relaxed structure and formation energy", "method": {"name": "r²SCAN", "program": "our DFT code", "known_error": "On oxides and halides in our tests, it missed measured formation enthalpies by 0.07 eV per atom and volumes by 1% on average. Its competing phases and elements may have used any of our builds. Put on one zero, their energies agreed within 0.13 meV per atom in nine of ten, but about one magnetic run in fifty ended in another state."}, "notes": ["A learned potential took the relaxation's first steps, and DFT finished it. No distortion of lower symmetry was looked for, except any that an order of spins or orbitals brings, so the crystal may be unstable against one.", "The values with spin–orbit coupling rest on a further run, with no atom moved and the spins started along c. All the others leave it out. In our tests on six compounds, our DFT code and VASP differed by 0.01 eV per atom on average in the coupling's effect on the formation energy.", "The hull is built from a list of measured and predicted phases of these elements, in the same method. Most of those were relaxed by a learned potential and then loosely by DFT, which in a few left the potential's cell as it was.", "In our tests the cohesive energies of 22 transition metals missed by 0.4 eV per atom on average, and a compound carries its elements' errors in proportion.", "Without spin–orbit coupling, which lowers free atoms of Tl, Pb, Bi and Po, the cohesive energy is too high.", "The states at the Fermi level are averaged over about 0.1 eV.", "A label such as F1 counts that element's sites, in the structure's order.", "The formation energy is relative to hcp Tl, hcp Mg, fcc Rh and F₂ molecules.", "Our list of phases has no other structure of this formula, so none was compared.", "Without a U, r²SCAN can turn an insulating oxide or halide with moments into a metal.", "r²SCAN can give a metal moments that are too large, or that the real one lacks, and can choose the wrong order."], "caution": "Some of these results are doubtful; see the notes after them.", "structure": {"cell": {"a": 7.424, "c": 17.914}, "sites": [["Tl", "6c", 0, 0, 0.3391], ["Mg", "3a", 0, 0, 0], ["Rh", "9d", 0.5, 0, 0.5], ["F", "18h", 0.1286, 0.8714, 0.9406], ["F", "18h", 0.1296, 0.8704, 0.1991]], "relaxed_in": "r²SCAN", "before_relaxation": {"source": "a calculated one from the Alexandria database", "space_group": "R-3m", "cell": {"a": 7.534, "c": 18.139}, "sites": [["Tl", "6c", 0, 0, 0.3444], ["Mg", "3a", 0, 0, 0], ["Rh", "9d", 0.5, 0, 0.5], ["F", "18h", 0.1295, 0.8705, 0.9412], ["F", "18h", 0.131, 0.869, 0.1982]]}}, "values": {"formation_energy_eV_per_atom": -2.121, "energy_above_hull_meV_per_atom": 51, "cohesive_energy_eV_per_atom": 3.94, "band_gap_eV": 0.0, "states_at_fermi_level_per_eV_per_atom": 0.25, "unenhanced_sommerfeld_coefficient_mJ_per_K2_per_mol_of_atoms": 0.59, "density_g_per_cm3": 5.65, "volume_Å3_per_atom": 15.83, "magnetic_order": "ferromagnetic", "kind_of_order_is_decided_in_this_method": false, "net_moment_μB_per_formula_unit": 1.0, "formation_energy_with_spin_orbit_eV_per_atom": -2.102, "band_gap_with_spin_orbit_eV": 0.0, "states_at_fermi_level_with_spin_orbit_per_eV_per_atom": 0.23, "dimensions_of_bonding": 3, "is_polar": false, "nearest_neighbours_Å": {"Mg–F": 1.97, "Rh–F": 1.98, "Tl–F": 2.88}, "neighbours": {"Tl": "6 F (3 at 2.88 and 3 at 3.01 Å) [3 more F at 3.49 Å]", "Mg": "6 F at 1.97 Å [MgF₆ octahedron, angles 87 to 93°]", "Rh": "6 F (2 at 1.98 and 4 at 2.03 Å) [RhF₆ octahedron, angles 83 to 97°]", "F1": "1 Mg at 1.97 Å, 1 Rh at 1.98 Å and 1 Tl at 2.88 Å", "F2": "2 Rh at 2.03 Å (132° apart) and 1 Tl at 3.01 Å"}, "shortest_distances_of_other_pairs_Å": {"Mg–Rh": 3.68, "Rh–Rh": 3.71, "Tl–Rh": 3.76}, "lowest_mixture_of_other_formulas": [{"formula": "TlRhF4", "space_group": "C2/c", "share_of_atoms": 0.667, "formation_energy_eV_per_atom": -1.897, "structure_is_from": "OQMD"}, {"formula": "MgF2", "space_group": "P4_2/mnm", "share_of_atoms": 0.167, "formation_energy_eV_per_atom": -3.835, "structure_is_from": "the Materials Project"}, {"formula": "RhF3", "space_group": "R-3c", "share_of_atoms": 0.148, "formation_energy_eV_per_atom": -1.811, "structure_is_from": "the Materials Project"}, {"formula": "Rh", "share_of_atoms": 0.018}], "energy_above_that_mixture_meV_per_atom": 51}, "notes_on_the_results": {"notes": ["Through its 6 F, Tl shares faces with 3 Rh, and corners with 3 Mg. Through its 6 F, Mg shares corners with 6 Tl and 6 Rh. Through its 6 F, Rh shares faces with 2 Tl, and corners with 2 Mg and 4 Rh (Rh–F–Rh 132°).", "The magnetic order is undecided, since the lowest states are too close to rank with confidence.", "Its Fermi level lies about 0.1 eV above a gap of about 0.9 eV, with 1 electron between them for every 18 atoms."]}, "run_times": {"relaxation_and_ground_state": ["The learned potential PET-MAD, first guess at the structure, which DFT may not use (18 atoms): 12 s on 4 vCPUs (AMD EPYC).", "Our DFT code, r²SCAN single point, 3 runs (18 atoms): from 16 s (98 k-points, light settings) to 30 s (98 k-points, spin-polarised, light settings) on 4 vCPUs (Intel Xeon), summing to 66 s.", "Our DFT code, r²SCAN single point, 8 runs (spin-polarised, light settings): from 14 s (36 atoms, 49 k-points) to 75 s (72 atoms, 64 k-points) on 16 vCPUs (Intel Xeon), summing to 3.8 min.", "Our DFT code, r²SCAN relaxation, 4 runs (spin-polarised): from 22 s (18 atoms, 400 k-points, 2 steps) to 68 s (36 atoms, 200 k-points, 2 steps) on 16 vCPUs (Intel Xeon), summing to 2.4 min.", "Our DFT code, r²SCAN single point with band energies, 2 runs (18 atoms, 400 k-points, spin-polarised): 19 s (bands at 14 k-points) and 36 s (bands at 101 k-points) on 16 vCPUs (Intel Xeon).", "Our DFT code, r²SCAN single point with density of states (18 atoms, 4×4×4 k-mesh, 8×8×8 k-mesh for the density of states, spin-polarised): 12 s on 16 vCPUs (Intel Xeon).", "Our DFT code, r²SCAN+SOC single point with density of states (18 atoms, 4×4×4 k-mesh, 8×8×8 k-mesh for the density of states): 31 s on 16 vCPUs (Intel Xeon).", "Together these used 2.2 vCPU-hours."]}}